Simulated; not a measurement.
{"formula": "Ba2ZnSnS5", "space_group": "Cmc2_1", "property": "orbital make-up of the electronic states", "method": {"name": "r²SCAN+rVV10, with Löwdin's projections of the states", "program": "our DFT code", "known_error": "In our tests on 61 crystals, our DFT code and VASP agreed within 0.05 eV on a centre and 1 point on a share nine times in ten, but another choice of orbitals often changes a share by 10 to 60% of itself, and typically moves a centre by 0.1 eV, or by 0.3 for an early metal's d and 0.7 for a metal's p."}, "notes": ["Our DFT code projects the states on free atoms' orbitals, made orthogonal by Löwdin's method, and our own script averages over energy, so counts and shares are approximate.", "A shell's centre is the mean energy of the middle 80% of its filled states, over all its element's atoms, and its marks are the means around their 10% and 90% points. Its count includes its share of the bonds, so a formally empty shell has one too.", "In our tests against measurement (in arXiv:1505.05245 and arXiv:2007.11150), r²SCAN put the d states of Zn and Cd 1.6 to 3.2 eV too high.", "Energies are from the valence-band top, and states are counted down to −17 eV. A shell may have gaps between its marks, so its centre is a mean and needn't be a level. Weight in a distant band can pull a mark far out, and the centre too.", "The shares of the highest filled and the lowest empty state are means over any states that are degenerate with them. Those within 0.3 eV can differ, since a flatter band nearby can outweigh that state.", "The rest of the states lies in shells that aren't named, such as most elements' outer s, or in no orbital, as between the atoms. Most metals' empty p shells aren't projected on, so their neighbours' counts and shares take in part of that weight.", "The empty d shell of Ba is projected on for the shares, and not for the counts.", "The d shell of Ba is wide enough to take in part of the neighbours' states, so its weight in the filled states can be too high.", "These states are calculated without spin–orbit coupling, which would split Ba 5p and Sn 5p."], "caution": "The crystal's structure or ground state is in some doubt; see the notes after the results.", "values": {"filled_shells": {"Ba 5p": {"electrons_per_atom": 6.0, "centre_eV": -11.82, "lower_mark_eV": -12.8, "upper_mark_eV": -10.7}, "Zn 3d": {"electrons_per_atom": 10.0, "centre_eV": -5.95, "lower_mark_eV": -6.2, "upper_mark_eV": -5.4}, "Sn 5s": {"electrons_per_atom": 1.2, "centre_eV": -7.75, "lower_mark_eV": -13.3, "upper_mark_eV": -5.7}, "Sn 5p": {"electrons_per_atom": 2.0, "centre_eV": null, "lower_mark_eV": null, "upper_mark_eV": -2.6}, "S 3p": {"electrons_per_atom": 5.1, "centre_eV": -1.78, "lower_mark_eV": -4.5, "upper_mark_eV": -0.6}}, "shares_within_0.3_eV_of_the_valence_band_top_percent": {"S 3p": 90, "Ba 5d": 4, "Zn 3d": 3, "the rest": 3}, "shares_within_0.3_eV_of_the_conduction_band_bottom_percent": {"S 3p": 39, "Sn 5s": 29, "Ba 5d": 15, "Sn 5p": 1, "the rest": 16}, "shares_of_the_highest_filled_state_percent": {"S 3p": 92, "Zn 3d": 3, "Ba 5d": 3, "the rest": 2}, "shares_of_the_lowest_empty_state_percent": {"S 3p": 35, "Sn 5s": 28, "Ba 5d": 17, "the rest": 20}}, "structure": {"cell": {"a": 4.01, "b": 18.021, "c": 12.552}, "sites": [["Ba", "4a", 0, 0.1121, 0], ["Ba", "4a", 0, 0.1271, 0.3843], ["Zn", "4a", 0, 0.4369, 0.2547], ["Sn", "4a", 0, 0.2123, 0.6725], ["S", "4a", 0, 0.07, 0.6557], ["S", "4a", 0, 0.2846, 0.0367], ["S", "4a", 0, 0.305, 0.3137], ["S", "4a", 0, 0.3488, 0.6899], ["S", "4a", 0, 0.5003, 0.4094]], "relaxed_in": "r²SCAN+rVV10", "starting_structure": "a calculated one from the Alexandria database"}, "ground_state": {"method": "r²SCAN+rVV10", "program": "our DFT code", "energy_above_hull_meV_per_atom": 49, "magnetic_order": "none"}, "notes_on_the_results": {"notes": ["Part of Sn 5p lies far down, among the s bands, which pull its lower mark down to −12.7 eV, and can pull its centre too, which comes out at −5.91 eV, so neither is given as a value.", "The highest energy at which Ba 5p holds most of the states is −11.22 eV, with no empty range between that and the next filled states.", "The remaining notes are on the crystal's structure and ground state.", "At its size, the gap in r²SCAN+rVV10 is typically 20 to 40% too narrow, by our tests, and can be under half the real one."]}, "run_times": {"this_property": ["Our DFT code, r²SCAN+rVV10 single point with density of states, 2 runs (18 atoms, 192 k-points, 980-point k-mesh for the density of states): 2.1 to 2.6 min each on 16 vCPUs (AMD EPYC).", "Of these, the runs added for the analysis of the shells (methods run: r²SCAN+rVV10) used 42 vCPU-minutes.", "Of these, the runs added for the analysis of the band edges (methods run: r²SCAN+rVV10) used 34 vCPU-minutes.", "A calculation may also rest on runs that weren't added for it."]}}